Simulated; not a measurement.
{"formula": "Fe5Ga", "space_group": "Cmmm", "property": "surface energy and work function", "of": {"face": "(1 1 0)", "terminations": ["Fe, with Fe at 0.62 Å, Fe at 1.24 Å, Fe at 1.86 Å and Fe at 2.48 Å beneath it as cut", "Ga, with Fe at 0.64 Å beneath it as cut"]}, "method": {"name": "r²SCAN on a slab", "program": "dft", "known_error": "In our r²SCAN tests on four faces of Fe and Ni, work functions were 0.25 to 1.0 eV too low, and Fe's mean surface energy matched measurement; other magnets' are untested."}, "notes": ["The slab was started in the crystal's magnetic order, and no other was tried at the face.", "The surface stress is rough: in our test on one face of a metal, it went from 0.8 to 1.9 N/m with the mesh and the thickness.", "The moments are sizes, for each element's outermost atoms, however deep those lie. Each is within a sphere whose radius is about 0.4 of its atom's shortest bond, so a change in that bond at the face changes the value by that alone.", "The cut breaks 41.6 Fe–Fe (2.51 to 2.86 Å) and 31.2 Fe–Ga (2.51 to 2.78 Å) bonds per nm², for the two new faces together.", "The slab's two sides differ, so its energy and stress are their means, and any pair of numbers is in the order of the terminations.", "The slab is bare and stoichiometric. A learned potential (PET-OMat) chose its cut and starting positions, from which r²SCAN relaxed it, with its middle held. A reconstruction may have been missed, and no other thickness was tried.", "The remaining notes are on the crystal's structure and ground state.", "r²SCAN puts the magnetic metals Cr, Fe and Co too low in energy beside many of their compounds, so one that has been made can seem unstable, most of all where that element is among its competing phases.", "r²SCAN can give a metal moments that are too large, or that the real one lacks, and can choose the wrong order."], "structure": {"cell": {"a": 3.978, "b": 11.902, "c": 3.063}, "sites": [["Fe", "2a", 0, 0, 0], ["Fe", "4i", 0, 0.329, 0], ["Fe", "4j", 0, 0.1637, 0.5], ["Ga", "2c", 0.5, 0, 0.5]], "relaxed_in": "r²SCAN", "starting_structure": "a calculated one from the Alexandria database", "slab": {"atoms": 18, "thickness_A": 11.3, "surface_cell": {"a": 3.06, "b": 6.27, "gamma": 90.0}}}, "values": {"mean_surface_energy_J_per_m2": 2.33, "work_function_eV": [4.21, 4.52], "mean_tensile_surface_stress_averaged_over_directions_N_per_m": 2.1, "outer_atoms_move_out_from_slab_middle_A": [{"Fe": -0.13}, {"Ga": -0.04}], "moment_within_spheres_of_topmost_atoms_μB": [{"Fe": 3.11}, {"Fe": 2.91}], "their_moment_within_spheres_in_the_crystal_μB": [{"Fe": 2.82}, {"Fe": 2.82}]}, "ground_state": {"method": "r²SCAN", "program": "dft", "energy_above_hull_meV_per_atom": 23, "magnetic_order": "ferromagnetic"}, "notes_on_the_results": {"notes": ["Another cut of this face gives 2.29 J/m².", "The remaining notes are on the crystal's structure and ground state.", "The crystal lies 23 meV per atom above another structure of this formula, one built by analogy with a form of Fe₄GaAl, in space group C2/m."]}, "run_times": {"this_property": ["The learned potential PET-OMat, first guess at the structure, which DFT may not use (6 atoms): 10 s on 4 vCPUs (AMD EPYC).", "The learned potential PET-OMat, screening and relaxations of candidate slabs, 3 runs (at most 96 atoms): from 37 s (1 face) to 2.7 min (13 faces) on 16 vCPUs (AMD EPYC), summing to 4.0 min.", "r²SCAN relaxation in a fixed cell, 5 runs (spin-polarised, cell with vacuum): from 49 s (12 atoms, 120 k-points, 4 steps) to 3.6 min (48 atoms, 40 k-points, 6 steps) on 16 vCPUs (AMD EPYC), summing to 8.1 min.", "r²SCAN single point, 10 runs (spin-polarised): from 24 s (6 atoms, 2,916 k-points) to 3.2 min (48 atoms, 70 k-points, cell with vacuum) on 16 vCPUs (AMD EPYC), summing to 11 min.", "Together these used 6.2 vCPU-hours.", "These runs were for 5 cuts of its faces together."]}}